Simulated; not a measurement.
{"formula": "Ba5Sb2O10", "space_group": "Cmc2_1", "property": "electronic permittivity and Born charges", "method": {"name": "HSE06 perturbation theory, with the ions held, on the structure from r²SCAN", "program": "dft", "known_error": "In our tests of HSE06 on 19 crystals without moments, the electronic permittivity was typically 2% from the measured one, and at worst 35% too low."}, "notes": ["The indices and the reflectance, at normal incidence, hold well below the gap and above the vibrations, and the polarisability is by Clausius and Mossotti's relation. A single permittivity is a mean over directions, and the single index and the reflectance follow from the mean electronic permittivity. The principal indices are listed lowest first, and the birefringence is their spread.", "Tensors have x along a and y in the plane of a and b, and a Born tensor is that of the atom at its site's listed position, with a row for each direction of the field. An element's sites are numbered in the structure's order.", "The values leave out spin–orbit coupling.", "The remaining notes are on the crystal's structure and ground state.", "The gap in r²SCAN is typically 20 to 30% too narrow, by our tests."], "caution": "Some of these results are doubtful; see the notes after them.", "structure": {"cell": {"a": 6.085, "b": 10.578, "c": 18.121}, "sites": [["Ba", "4a", 0, 0.0019, 0], ["Ba", "4a", 0, 0.0066, 0.2619], ["Ba", "4a", 0, 0.3175, 0.1107], ["Ba", "4a", 0, 0.3294, 0.8813], ["Ba", "4a", 0, 0.3406, 0.6514], ["Sb", "4a", 0, 0.3304, 0.4596], ["Sb", "4a", 0, 0.3422, 0.3015], ["O", "4a", 0, 0.0682, 0.1305], ["O", "4a", 0, 0.1937, 0.3743], ["O", "4a", 0, 0.4806, 0.5205], ["O", "4a", 0, 0.4933, 0.7548], ["O", "8b", 0.2154, 0.4075, 0.3836], ["O", "8b", 0.2323, 0.2403, 0.5099], ["O", "8b", 0.2423, 0.2755, 0.2444]], "relaxed_in": "r²SCAN", "starting_structure": "a guess, made by putting other elements into another crystal's structure, and relaxing or resizing it with learned potentials"}, "values": {"electronic_permittivity": 3.6, "refractive_index": 1.9, "principal_refractive_indices": [1.867, 1.878, 1.946], "birefringence": 0.079, "reflectance_below_the_gap": 0.096, "electronic_polarisability_Å3_per_formula_unit": 32.3, "electronic_permittivity_tensor": [[3.48, 0, 0], [0, 3.53, 0], [0, 0, 3.79]], "born_charges_e": [{"site": "Ba1", "mean": 2.69, "tensor": [[2.55, 0, 0], [0, 2.62, 0.27], [0, 0.29, 2.91]]}, {"site": "Ba2", "mean": 2.69, "tensor": [[2.51, 0, 0], [0, 2.65, -0.24], [0, -0.26, 2.92]]}, {"site": "Ba3", "mean": 2.85, "tensor": [[2.38, 0, 0], [0, 2.84, -0.1], [0, -0.17, 3.32]]}, {"site": "Ba4", "mean": 2.72, "tensor": [[2.8, 0, 0], [0, 2.78, -0.13], [0, -0.07, 2.58]]}, {"site": "Ba5", "mean": 2.85, "tensor": [[2.71, 0, 0], [0, 2.42, -0.02], [0, -0.1, 3.42]]}, {"site": "Sb1", "mean": 4.24, "tensor": [[3.94, 0, 0], [0, 3.87, 0.01], [0, -0.07, 4.9]]}, {"site": "Sb2", "mean": 4.26, "tensor": [[3.93, 0, 0], [0, 3.94, 0.02], [0, -0.04, 4.91]]}, {"site": "O1", "mean": -2.57, "tensor": [[-1.95, 0, 0], [0, -2.38, 0.04], [0, 0.08, -3.38]]}, {"site": "O2", "mean": -2.15, "tensor": [[-1.7, 0, 0], [0, -2.21, -0.09], [0, -0.09, -2.53]]}, {"site": "O3", "mean": -2.18, "tensor": [[-1.77, 0, 0], [0, -2.43, -0.47], [0, -0.36, -2.33]]}, {"site": "O4", "mean": -2.25, "tensor": [[-1.77, 0, 0], [0, -2.65, -0.55], [0, -0.53, -2.33]]}, {"site": "O5", "mean": -2.15, "tensor": [[-2.09, -0.23, -0.06], [-0.22, -1.82, 0.03], [-0.05, 0.02, -2.55]]}, {"site": "O6", "mean": -2.22, "tensor": [[-2.37, 0.34, -0.48], [0.31, -1.98, 0.18], [-0.42, 0.23, -2.32]]}, {"site": "O7", "mean": -2.2, "tensor": [[-2.35, 0.28, 0.4], [0.28, -1.94, -0.35], [0.37, -0.26, -2.33]]}]}, "ground_state": {"method": "r²SCAN", "program": "dft", "energy_above_hull_meV_per_atom": 0, "magnetic_order": "none"}, "notes_on_the_results": {"notes": ["Those differ slightly, which adds to the error of any difference between the runs, and can by itself fail a check.", "The field's k-mesh was a little too coarse. So HSE06's response is corrected by two thirds of the change that r²SCAN shows from that mesh to a converged one, since HSE06's electronic permittivity changed by about that share in our tests. Uncorrected, the mean electronic permittivity is 3.59.", "The structure's stability wasn't tested in HSE06. In r²SCAN a vibration at Γ is imaginary, at 64i cm⁻¹."]}, "run_times": {"this_property": ["HSE06 single point (34 atoms, 9 k-points): 39 s on 16 vCPUs (Intel Xeon).", "HSE06 DFPT permittivity and Born charges with their ground state (34 atoms, 9 k-points): 18 min on 32 vCPUs (Intel Xeon).", "r²SCAN DFPT permittivity and Born charges with their ground state (34 atoms, 9 k-points): 2.8 min on 16 vCPUs (Intel Xeon).", "r²SCAN DFPT permittivity and Born charges with their ground state (34 atoms, 24 k-points, further k-points of its own for the field's response): 65 s on 16 vCPUs (Intel Xeon).", "Together these used 11 vCPU-hours."]}}